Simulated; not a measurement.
{"property": "XPS core-level shifts at a defect", "host": "zinc-blende GaAs", "formula": "GaAs", "space_group": "F-43m", "defect": "Li on a site of Ga", "symbol": "Li_Ga(-2)", "charge": -2, "series": ["Core-level shifts of the host's atoms around a guest on a site of Ga in zinc-blende GaAs"], "method": "Every value is calculated by DFT, and not measured, in the plane-wave PAW program VASP 6.6.1. The cell has 216 sites, on a lattice from r²SCAN in our DFT code, with one mean-value k-point, a cutoff of 410 eV, a finer grid for the density than usual and the PAW files As_GW, Ga_GW and Li_GW. The Ga that gets a hole has Ga_d_GW instead, whose d shell is in the valence, both with the hole and without, but not in the relaxation or the table of atoms. The start is the lowest state of this charge in an earlier search of many sites, shapes and spins, in r²SCAN and HSE06. Its relaxation is in the meta-GGA r²SCAN, as a closed shell. That state's bonds, charges and core levels are used to choose at most three atoms, within 5.5 Å of the defect. On that structure, r²SCAN, the screened hybrid HSE06 and the GGA PBEsol give each one's binding energy as the difference of two total energies (ΔSCF), without and with a whole core hole. Its electron leaves the cell, the valence electrons relax, and the atoms and the other core electrons are held. The hole has no spin, and there is no spin–orbit coupling. Such an energy holds a constant of the PAW file, so only its shift is given, from a reference in the same supercell. Our own code aligns each cell with the perfect one by its far atoms' core levels, and takes out the potential of a charged defect's images, as Kumagai and Oba's point charges (Phys. Rev. B 89, 195205) in the crystal's calculated static permittivity. Bader charges are from critic2, with the smooth valence density summed in the whole density's basins, so they can differ from all-electron ones. The warm-ups start from neutral atoms' density, which in a charged cell draws a harmless warning from VASP's mixer (BRMIX).", "definitions": "A positive shift is to a higher binding energy. It's that between two peaks of one sample, with one Fermi level, in the limit of few defects. A defect that moves the Fermi level also moves all the peaks together, which isn't counted. A charged defect's own potential is counted, with no screening by free carriers or by a nearby defect of the other sign. The initial-state part is from the Kohn–Sham core level in the ground state, and the screening part is the rest, which is negative where the electrons screen the hole better than at the reference. The final state is the one that an SCF with a closed shell reached, and there are no satellites, widths or intensities. Few atoms lie beside a dilute defect, so a shift doesn't show that its peak could be seen. A small v is a vacancy.", "lab_check": "This method missed its lab check, whose mark was a mean miss of 25%. On 36 shifts of a host's atom with one or two known bonds changed, r²SCAN's mean miss was 0.63 eV, or 56% of the measured shifts' mean size (59% in HSE06 and 52% in PBEsol). Of the 34 that were measured at 0.3 eV or more, it gave 33 the right sign and 1 almost no shift, but it gave the smaller shift of Si–H in silicon the wrong sign. All are lines of O, C, Si, Ge or As, so no metal's line was checked, and none was measured at a lone defect in a bulk crystal. They are of the same bond at a surface, at an interface or in a film, where its strain, screening and charge differ. Our shift was too large in 13 of the 14 where our defect was charged (mostly O–H), and too small in 15 of the 22 where it was neutral. On 6 shifts between two forms of a guest, mostly in heavily doped or implanted samples, r²SCAN's mean miss was 2.55 eV (89%), with every sign right. Most of that miss is from two shifts in SiO₂ between forms of opposite charge, which it made about 2.5 times too large.", "known_error": "In our tests in r²SCAN, a cell about twice as large moved 35 shifts at 16 charged defects by a mean 0.02 eV (1.5% of their mean size) and at most 0.08, and 12 shifts at 6 neutral ones by a mean 0.04 eV (6%) and at most 0.15, at a deep defect in silicon. A cutoff of 600 eV with harder PAW files for the light elements moved 20 shifts by a mean 0.01 eV (0.7%). Like atoms' core levels in the perfect cells differ by up to 0.04 eV, and mostly by under 0.01, so a shift of under 0.1 eV means little. Searching 47 defects again, with three times the random moves, found a state that was over 0.1 eV lower at 5 of their 154 stable charges (3%), all in oxides.", "notes": ["Li's own line isn't given, as this defect is the reference for Li's other forms in this crystal.", "With one k-point, atoms that should be alike beside a deep defect in silicon can differ in their places and shifts, and the most shifted of them is the one given. This host's narrow gap probably gives it the same error.", "This PAW file for As freezes the shallow 3d shell that holds the hole, which can put its shifts off, above all beside O or F. "], "lines": [{"line": "As 3d", "atom": "As3", "which": "the As whose bonds the defect changes most, or one of several such, which is on or near a site of its own, 2.4 Å from the nearest part of the defect", "neighbours_in_r²SCAN": "3 Ga at 2.40 to 2.41 Å and 1 Li at 2.42 Å", "Bader_charge_in_r²SCAN_e": -0.77, "against": "the line of As in the perfect crystal", "shift_eV": {"r²SCAN": -1.07, "HSE06": -1.09, "PBEsol": -0.99}, "agreement_between_methods": "The three methods agree on the sign. They span 0.10 eV, or 10% of their mean size.", "parts_in_r²SCAN_eV": {"initial_state": -1.14, "screening": 0.07}, "alignment_and_images_included_in_r²SCAN_eV": -0.37, "reference_sites_in_r²SCAN": [{"neighbours": "4 Ga at 2.45 Å", "Bader_charge_e": -0.67}]}, {"line": "Ga 2p", "atom": "Ga9", "which": "of the Ga at and around the defect, the one with the largest initial-state shift, which is on or near a site of its own, 4.0 Å from the nearest part of the defect", "neighbours_in_r²SCAN": "4 As at 2.40 to 2.48 Å", "Bader_charge_in_r²SCAN_e": 0.66, "against": "the line of Ga in the perfect crystal", "shift_eV": {"r²SCAN": -0.55, "HSE06": -0.56, "PBEsol": -0.52}, "agreement_between_methods": "The three methods agree on the sign. They span 0.04 eV, or 7% of their mean size.", "parts_in_r²SCAN_eV": {"initial_state": -0.55, "screening": 0.0}, "alignment_and_images_included_in_r²SCAN_eV": -0.36, "reference_sites_in_r²SCAN": [{"neighbours": "4 As at 2.45 Å", "Bader_charge_e": 0.67}]}], "structure_in_r²SCAN": {"shape": "One Li lies on a 4-fold site of Ga, with 4 As at 2.42 Å.", "largest_force_eV_per_Å": 0.02, "triplet_above_the_closed_shell_at_this_structure_and_k_point_eV": 1.48, "nearest_and_most_shifted_atoms": {"columns": "atom, x, y and z (Å from the defect's middle), Bader charge (e), and initial-state shift (eV; As 3d and Ga 2p) from its own site in the perfect crystal, or for one of the defect's own atoms from its reference. The initial-state shifts of Ga are rough here, with the d shell frozen, which has moved them by up to 0.6 eV, or more than their size", "rows": ["Li1 0.000 0.000 0.000 +0.81 –", "As2 1.389 1.408 1.387 -0.77 -1.14", "As3 -1.408 -1.389 1.387 -0.77 -1.14", "As4 1.389 -1.388 -1.409 -0.77 -1.14", "As5 -1.397 1.396 -1.399 -0.76 -1.13", "Ga6 -0.067 -2.802 2.801 +0.66 -0.56", "Ga7 2.804 0.067 2.800 +0.66 -0.56", "Ga8 2.803 -2.802 -0.069 +0.66 -0.56", "Ga9 -2.817 -0.051 2.804 +0.66 -0.57", "Ga10 0.053 2.818 2.804 +0.66 -0.56", "Ga11 2.807 2.817 0.050 +0.66 -0.56", "Ga12 -2.819 -2.805 0.050 +0.66 -0.57", "Ga13 0.053 -2.806 -2.818 +0.66 -0.56", "Ga14 -2.813 2.813 -0.064 +0.66 -0.56", "Ga15 2.807 -0.053 -2.820 +0.66 -0.57", "Ga16 -0.062 2.813 -2.815 +0.66 -0.56"]}, "primitive_cell_Å": ["2.8340 -2.8341 0.0000", "-2.8340 0.0000 -2.8340", "2.8340 2.8341 0.0000"], "supercell_matrix": [[3, 6, 3], [3, 0, 3], [3, 0, -3]], "nearest_image_Å": 17}, "run_times": ["r²SCAN relaxation in VASP, with core levels and a triplet's single point (216 atoms): 1,471 s on 16 vCPUs (AMD EPYC).", "r²SCAN relaxation of the perfect cell in VASP, with core levels (216 atoms): 655 s on 16 vCPUs (AMD EPYC).", "r²SCAN single point in VASP, and its Bader charges in critic2, 2 runs (216 atoms): 976 to 1,064 s each on 16 vCPUs (AMD EPYC).", "r²SCAN single points without a core hole and with each, in VASP, from a semilocal warm-up, 4 runs (216 atoms): 730 to 1,392 s each on 16 vCPUs (AMD EPYC, Intel Xeon).", "HSE06 single point without a core hole, in VASP, from a semilocal warm-up, 4 runs (216 atoms): 1,531 to 2,915 s each on 16 vCPUs (AMD EPYC, Intel Xeon).", "HSE06 single point with a core hole, in VASP, from a semilocal warm-up, 4 runs (216 atoms): 1,613 to 2,307 s each on 16 vCPUs (AMD EPYC, Intel Xeon).", "PBEsol single points without a core hole and with each, in VASP, from a semilocal warm-up, 4 runs (216 atoms): 476 to 643 s each on 16 vCPUs (AMD EPYC).", "PBEsol single point without a core hole, in VASP, from a semilocal warm-up (216 atoms): 140 s on 16 vCPUs (Intel Xeon)."]}